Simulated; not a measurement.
{"formula": "GdTaO4", "space_group": "P2/c", "property": "surface energy and band edges", "of": {"face": "(0 0 1)", "termination": "O, with O at 0.51 Å and GdTa at 1.29 Å beneath it as cut"}, "method": {"name": "r²SCAN on a slab, with HSE06 for the band edges that are marked so", "program": "dft", "known_error": "Magnets with a gap are untested, and on ten faces of other crystals ionisation energies were on average 0.8 eV too low in r²SCAN and 0.4 eV off in HSE06, and up to 1.7 and 1.1 too low."}, "notes": ["The slab was started in the crystal's magnetic order, and no other was tried at the face.", "The band edges are the crystal's own, and leave out the face's states in the gap.", "The moments are sizes, for each element's outermost atoms, however deep those lie. Each is within a sphere whose radius is about 0.4 of its atom's shortest bond, so a change in that bond at the face changes the value by that alone.", "The cut parts a slightly buckled plane of atoms, and a face that ends in the whole plane can have very different values.", "The cut breaks 14.0 Gd–O (2.32 to 2.36 Å) and 7.0 Ta–O (2.21 Å) bonds per nm², for the two new faces together.", "The slab's atoms weren't shaken in DFT, so any distortion that orders the orbitals at the face may have been missed. In our tests with a U on six faces whose ions have a choice of orbitals, shaking lowered two surface energies, by 12 and 23%.", "The slab is bare and stoichiometric. A learned potential (PET-OMat, with Tb for Gd) chose its cut and starting positions, from which r²SCAN relaxed it, with its middle held. A reconstruction may have been missed.", "The values leave out spin–orbit coupling.", "The remaining notes are on the crystal's structure and ground state.", "In a wide-gap oxide of Ti, V, Nb, Ta, Mo or W, the gap in r²SCAN is typically 0 to 15% below the measured edge of absorption, by our tests.", "r²SCAN can choose the wrong magnetic order, or give one to a crystal that really has none."], "caution": "Some of these results are doubtful; see the notes after them.", "values": {"surface_energy_J_per_m2": 1.21, "ionisation_energy_eV": 7.79, "electron_affinity_eV": 3.28, "ionisation_energy_hse06_eV": 8.56, "electron_affinity_hse06_eV": 2.89, "gap_at_face_eV": 3.98, "filled_surface_states_above_valence_top_eV": 0.38, "empty_surface_states_below_conduction_bottom_eV": 0.14, "tensile_surface_stress_averaged_over_directions_N_per_m": 3.1, "outer_atoms_move_out_from_slab_middle_A": {"O": -0.21}, "moment_within_spheres_of_topmost_atoms_μB": {"Gd": 6.83}, "their_moment_within_spheres_in_the_crystal_μB": {"Gd": 6.87}}, "structure": {"cell": {"a": 5.167, "b": 5.514, "c": 5.356, "beta": 96.68}, "sites": [["Gd", "2e", 0, 0.2342, 0.25], ["Ta", "2f", 0.5, 0.6914, 0.25], ["O", "4g", 0.2534, 0.0876, 0.604], ["O", "4g", 0.2713, 0.437, 0.9921]], "relaxed_in": "r²SCAN", "starting_structure": "a calculated one from the Materials Project", "slab": {"atoms": 36, "thickness_A": 16.0, "surface_cell": {"a": 5.17, "b": 5.51, "gamma": 90.0}}}, "ground_state": {"method": "r²SCAN", "program": "dft", "energy_above_hull_meV_per_atom": 0, "magnetic_order": "antiferromagnetic"}, "notes_on_the_results": {"notes": ["The surface stress isn't converged with thickness: a thinner slab gives 3.7 N/m."]}, "run_times": {"this_property": ["The learned potential PET-OMat, first guess at the structure, which DFT may not use (12 atoms): 10 s on 4 vCPUs (Intel Xeon).", "The learned potential PET-OMat, screening and relaxations of candidate slabs, 3 runs (at most 96 atoms): from 94 s (1 face) to 4.7 min (12 faces) on 16 vCPUs, summing to 8.0 min.", "r²SCAN relaxation in a fixed cell, 6 runs (spin-polarised, cell with vacuum): from 1.7 min (24 atoms, 12 k-points, 5 steps) to 17 min (48 atoms, 9 k-points, 7 steps) on 16 vCPUs, summing to 46 min.", "r²SCAN single point, 8 runs (spin-polarised, cell with vacuum): from 23 s (24 atoms, 9 k-points) to 3.4 min (72 atoms, 9 k-points) on 16 vCPUs, summing to 11 min.", "r²SCAN single point, 4 runs (spin-polarised): from 29 s (12 atoms, 72 k-points) to 51 s (24 atoms, 9 k-points, cell with vacuum) on 4 vCPUs (AMD EPYC), summing to 2.8 min.", "r²SCAN single point with band energies, 3 runs (spin-polarised, cell with vacuum): from 2.8 min (36 atoms, 16 k-points, bands at 38 k-points) to 9.4 min (72 atoms, 9 k-points, bands at 20 k-points) on 16 vCPUs (AMD EPYC), summing to 16 min.", "r²SCAN single point with band energies, 2 runs (12 atoms, bands at 1 k-point, spin-polarised): 29 s (36 k-points) and 36 s (54 k-points) on 4 vCPUs (Intel Xeon).", "HSE06 single point with band energies (12 atoms, 36 k-points, bands at 5 k-points, spin-polarised): 1.7 min on 16 vCPUs (AMD EPYC).", "HSE06 single point, 3 runs (spin-polarised, cell with vacuum): from 6.3 min (24 atoms, 9 k-points) to 41 min (48 atoms, 4 k-points) on 16 vCPUs, summing to 55 min.", "Together these used 37 vCPU-hours.", "These runs were for 3 cuts of its faces together."]}}